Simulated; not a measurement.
{"formula": "Mg2TeSe", "space_group": "R3m", "property": "second-order optical susceptibility", "method": {"name": "r²SCAN perturbation theory to third order, for the electrons at low frequency with the ions held, on the structure from r²SCAN+rVV10", "program": "The DFT code, with our own scripts for the figures over directions", "known_error": "In our tests on 17 crystals with gaps over 1.5 eV in r²SCAN, a main entry was typically 15% from the one measured with infrared light and at worst 3 times it, in NaNO₂, and small entries were far rougher."}, "notes": ["The response has local fields but no excitons, and keeps r²SCAN's own gap, which is about 2.4 eV on its k-mesh, though a mesh can miss the band edges.", "d is half of χ⁽²⁾, in Voigt's notation with x along a and z along c. Symmetry, and Kleinman's at low frequency, gives the entries that aren't listed, and all change sign in the inverted crystal.", "A powder's d is Kurtz and Perry's root mean square over orientations, which ignores phase matching. The largest d is a size, without its sign.", "Miller's ratio is the powder's d over the cube of the mean linear susceptibility.", "The values leave out spin–orbit coupling.", "The remaining notes are on the crystal's structure and ground state.", "The gap in r²SCAN+rVV10 is typically 20 to 30% too narrow, by our tests.", "With spin–orbit coupling a gap in r²SCAN+rVV10 is usually too narrow, so it needn't be nearer the real one than the gap without."], "caution": "The crystal's structure or ground state is in some doubt; see the notes after the results.", "values": {"powder_d_pm_per_V": 5.29, "largest_d_with_pump_and_harmonic_polarised_alike_pm_per_V": 7.32, "light_polarised_for_that_d": "along c", "d_pm_per_V": {"d33": 7.32, "d22": -4.9, "d31": -3.78}, "refractive_indices_for_light_polarised": {"across c": 2.163, "along c": 2.158}, "miller_ratio_pm_per_V": 0.107}, "structure": {"cell": {"a": 4.368, "c": 21.47}, "sites": [["Mg", "3a", 0, 0, 0], ["Mg", "3a", 0, 0, 0.4874], ["Te", "3a", 0, 0, 0.617], ["Se", "3a", 0, 0, 0.1196]], "relaxed_in": "r²SCAN+rVV10", "starting_structure": "a calculated one from the Materials Project"}, "ground_state": {"method": "r²SCAN+rVV10", "program": "dft", "energy_above_hull_meV_per_atom": 38, "magnetic_order": "none"}, "notes_on_the_results": {"notes": ["The remaining notes are on the crystal's structure and ground state.", "Another structure of this formula, one from Alexandria in space group I-42d, lies 16 meV per atom below the crystal."]}, "run_times": {"this_property": ["r²SCAN DFPT Raman tensors and χ⁽²⁾ with their ground state (4 atoms, 6×6×6 k-mesh, 9×9×9 k-mesh for the density and further k-points of its own for the field's response): 66 s on 16 vCPUs (AMD EPYC)."]}}